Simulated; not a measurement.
{"title": "A matched pair for the selective deposition of Ru: RuCp₂, with no inhibitor, on oxidised Ru and on SiO₂", "precursor": "RuCp₂ [bis(cyclopentadienyl)ruthenium]", "co-reactant": "H₂ [hydrogen]", "series": ["Selective deposition: RuCp₂ [bis(cyclopentadienyl)ruthenium], with no inhibitor, on two surfaces. The first is each member in turn, and the second is amorphous SiO₂ with 4.1 OH per nm²", "Selective deposition: each precursor, with no inhibitor, on two surfaces. The first is a disordered RuO₂ layer on Ru(0001), with 3.8 OH per nm² (a model of ruthenium's native oxide), and the second is amorphous SiO₂ with 4.1 OH per nm²"], "method": "Plane-wave PAW DFT, on periodic slabs. Learned potentials quenched any glass and proposed the poses and paths, and r²SCAN+rVV10 refined the lowest, so it gives the structures, bond lengths and charges. The other functionals' energies are single points on those structures, with hybrids only where the slab has a gap. A lower pose or path may exist, and only a few sorts of first reaction were searched.", "known_errors": "Such calculations failed our test of whether they predict a measured selectivity. A kinetic rule, which we fixed beforehand, turned their energies into a call of growth on one surface, on the other, or with no selectivity. It was right for 22 of 50 published cases (44%), where always saying “no selectivity” is right for 25. Of the 25 selective cases it got 6 and had 3 backwards, and it called 9 of the other 25 selective. Where all the functionals agreed it was right for 19 of 38. On 24 further cases it got 11, as does that same guess. This tests the slabs, the energies and that rule together, and says nothing of any one energy's accuracy. The simpler comparisons of rates that are given here weren't tested themselves, and neither they nor the methods' agreement should be read as a forecast of whether or where a film grows. Each surface is one small, ideal patch, which is taken to stay as it is. A rate is that of the most reactive site that was found, however scarce, so a face with few such sites can seem as reactive as one with many. Steps, grain boundaries, dirt, later reactions, the precursor's decomposition in the gas and the growth of nuclei are left out, so a ratio of first steps' rates isn't a film's selectivity. This method's transition states missed our check against measurements: r²SCAN+rVV10 put 18 of 19, mostly of small molecules on silicon and metals, lower against the gas than experiments do, and was off by 0.38 eV on average (76% of their mean size, or 3.7 decades in a rate at 250 °C), and rev-vdW-DF2 by 0.30 eV (59%). A second check judged r²SCAN+rVV10's mean errors by pass marks that we fixed beforehand. Its measurements are mostly of small molecules, and its desorptions mostly of weakly bound ones, near 200 K. The 55 free-energy barriers to desorption from metals were 22% off, mostly too high, which passes, but is no better than guessing one value for all (rev-vdW-DF2 was 30% off, mostly too low, and misses). Without Au and Ag r²SCAN+rVV10's error is 32%, which would miss. The 31 on bare oxides and graphite were 18% off, which passes (rev-vdW-DF2 was 29% off, and misses). The 20 prefactors of desorption were 1.5 decades off, mostly too high, which only just passes, but is no better than guessing one value for all. The 16 free-energy barriers to a first reaction on metals were 26% off, mostly too low, which misses (rev-vdW-DF2 was 26% off, mostly too low, and misses). The 14 free-energy barriers to a layer's decomposition on metals were 51% off, mostly too high, which misses, and is no better than guessing one value for all (rev-vdW-DF2 was 50% off, and misses). The worst was four times too high, in a perfect layer that left its fragments no free site, and 3 more layers gave no value. The 10 chances that a precursor reacts at a collision were 4.2 decades off, too high in 8, which misses, and is no better than guessing one value for all (rev-vdW-DF2 was 4.0 decades off, too high in 8, and misses). About half of those references are our estimates from the dose that saturates a face, whereas the calculation is for its best site. The 12 chances that H₂ or CH₄ reacts at a collision with a metal were 1.6 decades off, too high in 12, which passes (rev-vdW-DF2 was 1.0 decades off, too high in 10, and passes). The 43 full layers' densities were 27% off, which misses. On metals the outcome was right for 42 of 43 molecules that react on heating, and 18 of 27 that leave whole, which misses. Another 5 of its slowest cases hadn't ended. No rate was checked for a precursor of Mo, Ru or Hf, on a native oxide, or for any precursor on a layer. The SiO₂ slab isn't in its lowest form. The values here count from the slab as it was prepared, unless they say otherwise.", "definitions": "Energies are electronic ones, in eV, with no zero-point term. A binding energy, a top and a reaction energy count from the surface and the molecule apart, and are negative where they lie lower. A reaction's top is its highest saddle, or what stands in for one, and its products may lie higher still. Its barrier is that top above the whole molecule's bound state, as it's given. No barrier was searched between that state and the gas or a path's start, so the desorption barrier is taken as the binding's size. A reaction's values are those of the site where its path was followed, and its product may lie lower at another. A table of the fastest reaction's rates takes each method's own fastest at each temperature. A star marks what is bound to the surface, and ·H a molecule or ligand that has taken up a hydrogen.", "rates": {"about": "Rates are by transition-state theory, from each named method's energies on r²SCAN+rVV10's structures, with a value for each temperature. The spread is the range of the methods' logarithms. rev-vdW-DF2 and optB88-vdW are close kin, so their agreement shows little. Gases are ideal, with their translation, rigid rotation, symmetry number and spin. Calculated vibrations are r²SCAN+rVV10's harmonic ones, of the whole molecule and of the surface's light atoms that it engages. A small imaginary one counts as real, and any under 50 cm⁻¹ is raised to that. Estimated vibrations come from a rule of ours, which turns a gas's rigid motions into soft vibrations and is fitted to calculated ones, so their prefactors are only typical ones. On 919 calculated states, most of them outside that fit, it misses the free energy's thermal part by 12% on average (about 13-fold in a rate at 280 °C), and by far more with bulky ligands, so it's shifted to match a like calculated state where there is one. Every site is taken to cover 0.2 nm², to match the calculated one, to ignore its neighbours and to trap each molecule that strikes it while it's empty. Desorption follows from that by detailed balance. “At once” marks a constant over kT/h, about 10¹³ s⁻¹, where this theory fails and no spread is given. A reaction's rate is how fast an unreacted site is converted for good, if that were its only reaction. A product can fall back until its by-product leaves, or until a further step uses it up, which is assumed to take a second. Only the time that a site spends unreacted is counted, so a rate can exceed that step's. The rate includes the wait for a molecule, so it can't exceed the collisions, and methods that all reach that limit may still differ on the barrier. Tunnelling, other conformers and a weakly bound molecule's free gliding are left out, so the spread isn't the whole error. These are single steps on an ideal face, and not rates of growth.", "celsius": [150, 250, 350], "pressures_Pa": {"precursor": 10, "co-reactant": 100}}, "surfaces": {"oxidised Ru": {"is": "a disordered RuO₂ layer on Ru(0001), with 3.8 OH per nm² (a model of ruthenium's native oxide)", "note": "This is one patch of 1.6 nm², whose sites differ from each other and from other patches', and it has many forms of much the same energy. Its thickness and oxygen content were set, and not calculated. In r²SCAN+rVV10 some of its Ru have weak moments, which weren't checked against a measurement.", "work_function_eV": {"r²SCAN+rVV10": 5.54}}, "SiO₂": {"is": "amorphous SiO₂ with 4.1 OH per nm²", "note": "This is one patch of 1.5 nm² of one glass, whose sites differ from each other and from other patches'. It has strained small rings, and hollows about 5 Å deep.", "slab's_band_edges_from_the_vacuum_eV": {"r²SCAN+rVV10": {"highest_filled": -8.15, "lowest_empty": -1.93}, "HSE06-D3(BJ)": {"highest_filled": -9.09, "lowest_empty": -1.75}}}}, "precursor_on_the_clean_surfaces": {"oxidised Ru": {"whole_molecule": {"shortest_distances_Å": {"its Ru to the face's H": 2.52}, "bader_charge_of_the_bound_molecule_e": 0.14, "binding_energy_eV": {"r²SCAN+rVV10": -1.12, "rev-vdW-DF2": -0.9, "optB88-vdW": -1.12, "spread": "0.22 eV (20%)"}, "vibrations": "calculated", "desorption": {"log10_prefactor_per_second_at_250_C": 16.7, "log10_rate_constant_per_second": {"r²SCAN+rVV10": [4.8, 7.1, 8.6], "rev-vdW-DF2": [7.3, 9.2, 10.3], "optB88-vdW": [4.7, 7.0, 8.6], "spread": [2.6, 2.2, 1.7]}}}, "fastest_reaction_by_r²SCAN+rVV10_at_250_C": {"equation": "O–H* + RuCp₂ → O–Ru(C₅H₅)* + CpH", "sort": "exchange of its C₅H₅ with the face's O–H", "lengths_at_its_top_Å": {"O–H, parting": 1.26, "H–C, forming": 1.34, "Ru–O, forming": 2.06}, "barrier_eV": {"r²SCAN+rVV10": 1.62, "rev-vdW-DF2": 1.54, "optB88-vdW": 1.44, "spread": "0.18 eV (11%)"}, "top_eV": {"r²SCAN+rVV10": 0.51, "rev-vdW-DF2": 0.64, "optB88-vdW": 0.32, "spread": "0.32 eV (63%)"}, "reaction_energy_with_the_by_product_in_the_gas_eV": {"r²SCAN+rVV10": 0.92, "rev-vdW-DF2": 0.93, "optB88-vdW": 0.66, "spread": "0.27 eV (29%)"}, "the_same_with_the_product_settled_to_a_lower_form_which_the_rates_do_not_use_eV": {"r²SCAN+rVV10": 0.48, "rev-vdW-DF2": 0.44, "optB88-vdW": 0.15, "spread": "0.33 eV (69%)"}, "desorption_barrier_of_the_by_product_eV": {"r²SCAN+rVV10": 1.47, "rev-vdW-DF2": 1.29, "optB88-vdW": 1.36, "spread": "0.18 eV (12%)"}, "vibrations": "calculated", "log10_prefactor_per_second_at_250_C": 13.0}, "log10_rate_of_the_fastest_reaction_per_site_per_second": {"r²SCAN+rVV10": [-5.3, -4.2, -3.4], "rev-vdW-DF2": [-6.7, -5.4, -4.5], "optB88-vdW": [-3.2, -2.4, -1.9], "spread": [3.5, 3.0, 2.6]}, "other_reactions": [{"equation": "RuCp₂ → Ru(C₅H₅)* + C₅H₅*", "doubts": ["Some of these results are doubtful; see the notes after them."], "r²SCAN+rVV10": {"top_eV": 0.46, "reaction_energy_eV": -0.86}, "notes_on_the_results": {"doubts": ["At 250 °C its product mostly falls back.", "Another proposed path, which might be lower, came to nothing in DFT.", "Its saddle is very loose, or another motion's.", "Its reaction energy is that of a lower form of the product, to which no way was calculated."]}}, {"equation": "RuCp₂ → C₁₀H₉Ru* + H*, by C–H scission", "doubts": ["Its top is the highest structure on the lowest way through all that DFT's search calculated, and may be no true saddle.", "Some of these results are doubtful; see the notes after them."], "r²SCAN+rVV10": {"top_eV": 0.48, "reaction_energy_eV": -0.82}, "notes_on_the_results": {"doubts": ["At 250 °C its product mostly falls back.", "Its reaction energy is that of a lower form of the product, to which no way was calculated."]}}]}}, "co_reactant_on_the_clean_surface": {"oxidised Ru": {"whole_molecule": {"shortest_distances_Å": {"its H to the face's Ru": 1.98}, "its_most_stretched_bond": "H–H, by 6%", "bader_charge_of_the_bound_molecule_e": 0.08, "binding_energy_eV": {"r²SCAN+rVV10": -0.27, "rev-vdW-DF2": -0.15, "optB88-vdW": -0.15, "spread": "0.12 eV (44%)"}, "vibrations": "calculated", "desorption": {"log10_rate_constant_per_second": {"r²SCAN+rVV10": ["at once", "at once", "at once"], "rev-vdW-DF2": ["at once", "at once", "at once"], "optB88-vdW": ["at once", "at once", "at once"]}}}, "fastest_reaction_by_r²SCAN+rVV10_at_250_C": {"equation": "OH* + H₂ → H* + H₂O", "sort": "condensation of its H–H with the face's O–H group", "lengths_at_its_top_Å": {"H–H, parting": 0.86, "H–O, forming": 1.56, "Ru–H, forming": 1.87}, "barrier_eV": {"r²SCAN+rVV10": 0.54, "rev-vdW-DF2": 0.55, "optB88-vdW": 0.61, "spread": "0.07 eV (13%)"}, "top_eV": {"r²SCAN+rVV10": 0.27, "rev-vdW-DF2": 0.4, "optB88-vdW": 0.46, "spread": "0.19 eV (70%)"}, "reaction_energy_with_the_by_product_in_the_gas_eV": {"r²SCAN+rVV10": 0.39, "rev-vdW-DF2": 0.43, "optB88-vdW": 0.5, "spread": "0.11 eV (28%)"}, "desorption_barrier_of_the_by_product_eV": {"r²SCAN+rVV10": 1.27, "rev-vdW-DF2": 1.13, "optB88-vdW": 1.16, "spread": "0.14 eV (11%)"}, "vibrations": "calculated", "log10_prefactor_per_second_at_250_C": 12.2}, "log10_rate_of_the_fastest_reaction_per_site_per_second": {"r²SCAN+rVV10": [-0.8, 0.0, 0.5], "rev-vdW-DF2": [-2.4, -1.3, -0.6], "optB88-vdW": [-3.0, -1.8, -1.0], "spread": [2.2, 1.8, 1.5]}, "other_reactions": [{"equation": "H₂ → H* + H*", "r²SCAN+rVV10": {"top_eV": -0.2, "reaction_energy_eV": -0.72}, "notes_on_the_results": {"doubts": ["At 250 °C its product mostly falls back."]}}]}}, "co_reactant_on_what_the_precursor_leaves_at_250_C": {"oxidised Ru": {"the_fragment": "It's the product of O–H* + RuCp₂ → O–Ru(C₅H₅)* + CpH. The fragment is taken as given. By r²SCAN+rVV10 at 250 °C and 10 Pa it forms at 10^-4.2 s⁻¹ for each site. An atom that is called the face's may be the fragment's.", "whole_molecule": {"shortest_distances_Å": {"its H to the face's H": 2.08}, "bader_charge_of_the_bound_molecule_e": 0.01, "binding_energy_eV": {"r²SCAN+rVV10": -0.1, "rev-vdW-DF2": -0.1, "optB88-vdW": -0.12, "spread": "0.02 eV (20%)"}, "vibrations": "calculated", "desorption": {"log10_prefactor_per_second_at_250_C": 13.1, "log10_rate_constant_per_second": {"r²SCAN+rVV10": [12.9, 13.0, 13.0], "rev-vdW-DF2": ["at once", 13.0, 13.0], "optB88-vdW": [12.7, 12.8, 12.8], "spread": [null, 0.2, 0.2]}}}, "fastest_reaction_by_r²SCAN+rVV10_at_250_C": {"equation": "Ru(C₅H₅)* + H₂ → RuH(C₅H₅)* + H*, with that H on an atom that held the fragment", "doubts": ["Some of these results are doubtful; see the notes after them."], "sort": "scission of its H–H bond across the fragment's bond to the face", "lengths_at_its_top_Å": {"H–H, parting": 0.79, "H–O, forming": 2.3, "Ru–H, forming": 2.02}, "bader_charge_of_the_gas's_atoms_at_its_end_e": 0.4, "barrier_eV": {"r²SCAN+rVV10": 0.8, "rev-vdW-DF2": 0.96, "optB88-vdW": 0.97, "spread": "0.17 eV (21%)"}, "top_eV": {"r²SCAN+rVV10": 0.7, "rev-vdW-DF2": 0.86, "optB88-vdW": 0.85, "spread": "0.16 eV (23%)"}, "reaction_energy_eV": {"r²SCAN+rVV10": -0.6, "rev-vdW-DF2": -0.18, "optB88-vdW": -0.21, "spread": "0.42 eV (70%)"}, "vibrations": "calculated", "log10_prefactor_per_second_at_250_C": 10.9, "notes_on_the_results": {"doubts": ["By r²SCAN+rVV10 at 250 °C its product mostly falls back, so its rate rests on the assumed further step, and would be higher if that is quicker.", "A path with a saddle 0.16 eV lower was passed over, for its poorer product or its other stages.", "Its reaction energy is that of a lower form of the product, to which no way was calculated."]}}, "log10_rate_of_the_fastest_reaction_per_site_per_second": {"r²SCAN+rVV10": [-5.2, -5.4, -6.1], "rev-vdW-DF2": [-9.4, -9.5, -9.6], "optB88-vdW": [-9.0, -9.1, -9.3], "spread": [4.2, 4.1, 3.5]}, "other_reactions": [{"equation": "Ru(C₅H₅)* + H₂ → RuH* + CpH", "doubts": ["Its top is the highest structure on the lowest way through all that DFT's search calculated, and may be no true saddle.", "Some of these results are doubtful; see the notes after them."], "r²SCAN+rVV10": {"top_eV": 0.68, "reaction_energy_with_the_by_product_in_the_gas_eV": 3.27, "the_same_with_the_product_settled_to_a_lower_form_which_the_rates_do_not_use_eV": 1.36}, "notes_on_the_results": {"doubts": ["At 250 °C its product mostly falls back.", "A stretch of that way, between two like minima, has no located saddle, and a higher one may lie there.", "Its rate has the by-product leave before the product takes its settled form. If the two go together, the reaction may last more readily than its rate says, by up to 8.5 decades in r²SCAN+rVV10 at 250 °C."]}}]}, "SiO₂": {"the_fragment": "It's the product of O–H* + RuCp₂ → O–Ru(C₅H₅)* + CpH. The fragment is taken as given. An atom that is called the face's may be the fragment's.", "cell": "1.45 nm², 111 atoms before the gas, 1×1 k-points and 540 eV", "whole_molecule": {"shortest_distances_Å": {"its H to the face's Ru": 1.76}, "its_most_stretched_bond": "H–H, by 13%", "bader_charge_of_the_bound_molecule_e": -0.02, "binding_energy_eV": {"r²SCAN+rVV10": -0.39, "rev-vdW-DF2": -0.32, "optB88-vdW": -0.32, "HSE06-D3(BJ)": -0.38, "ωB97M-V": -0.4, "spread": "0.08 eV (21%)"}, "vibrations": "calculated", "desorption": {"log10_prefactor_per_second_at_250_C": 15.2, "log10_rate_constant_per_second": {"r²SCAN+rVV10": [11.8, 12.4, 12.9], "rev-vdW-DF2": [12.6, "at once", "at once"], "optB88-vdW": [12.6, "at once", "at once"], "HSE06-D3(BJ)": [11.9, 12.5, 13.0], "ωB97M-V": [11.7, 12.3, 12.8], "spread": [0.9, null, null]}}}, "fastest_reaction_by_r²SCAN+rVV10_at_250_C": {"equation": "Ru(C₅H₅)* + H₂ → RuH* + CpH", "doubts": ["Some of these results are doubtful; see the notes after them."], "sort": "transfer of its hydrogen to the fragment's C₅H₅", "lengths_at_its_top_Å": {"H–H, parting": 3.1, "H–C, forming": 1.1, "Ru–H, forming": 1.58}, "barrier_eV": {"r²SCAN+rVV10": 1.33, "rev-vdW-DF2": 1.29, "optB88-vdW": 1.24, "HSE06-D3(BJ)": 1.42, "ωB97M-V": 1.52, "spread": "0.28 eV (21%)"}, "top_eV": {"r²SCAN+rVV10": 0.94, "rev-vdW-DF2": 0.97, "optB88-vdW": 0.92, "HSE06-D3(BJ)": 1.04, "ωB97M-V": 1.13, "spread": "0.21 eV (22%)"}, "reaction_energy_with_the_by_product_in_the_gas_eV": {"r²SCAN+rVV10": 4.0, "rev-vdW-DF2": 4.14, "optB88-vdW": 4.1, "HSE06-D3(BJ)": 3.87, "ωB97M-V": 3.74, "spread": "0.40 eV (10%)"}, "the_same_with_the_product_settled_to_a_lower_form_which_the_rates_do_not_use_eV": {"r²SCAN+rVV10": 2.6, "rev-vdW-DF2": 2.95, "optB88-vdW": 2.92, "HSE06-D3(BJ)": 2.49, "ωB97M-V": 2.49, "spread": "0.46 eV (18%)"}, "desorption_barrier_of_the_by_product_eV": {"r²SCAN+rVV10": 4.0, "rev-vdW-DF2": 4.05, "optB88-vdW": 4.04, "HSE06-D3(BJ)": 3.75, "ωB97M-V": 3.51, "spread": "0.54 eV (14%)"}, "vibrations": "calculated", "log10_prefactor_per_second_at_250_C": 12.4, "notes_on_the_results": {"doubts": ["By r²SCAN+rVV10 at 250 °C its product mostly falls back, so its rate rests on the assumed further step, and would be higher if that is quicker.", "Another proposed path, which might be lower, came to nothing in DFT."]}}, "log10_rate_of_the_fastest_reaction_per_site_per_second": {"r²SCAN+rVV10": [-12.3, -11.9, -11.7], "rev-vdW-DF2": [-13.2, -12.7, -12.3], "optB88-vdW": [-12.9, -12.4, -12.1], "HSE06-D3(BJ)": [-13.6, -12.9, -12.5], "ωB97M-V": [-15.0, -14.1, -13.5], "spread": [2.7, 2.2, 1.8]}, "other_reactions": [{"equation": "Ru(C₅H₅)* + H₂ → RuH(C₅H₅)* + H*, with that H on an atom that held the fragment", "r²SCAN+rVV10": {"top_eV": 0.51, "reaction_energy_eV": 0.4}, "notes_on_the_results": {"doubts": ["At 250 °C its product mostly falls back."]}}]}}, "comparison": {"about": "These are calculated steps on ideal slabs, and no forecast of whether or where a film grows, even where the methods agree. A rule that we built on such steps called 22 of 50 published cases of selective deposition rightly (44%), where always saying “no selectivity” gets 25. What follows comes from the same states as the rates above. The precursor's uptake is how often an empty site gains it for at least a second. Where the bound molecule stays that long, every collision is assumed to count, less any that a calculated saddle before that state turns back. Otherwise it's the collisions times the chance of its likeliest reaction that leaves its central atom there. It has a range where a product can fall back or carry that atom off, or where the whole molecule, if it ignored its neighbours, would fill most sites but leaves within a second, as the further step that uses that state up takes a second or no time. Where r²SCAN+rVV10 has a by-product leave within that second, its calculated exit is the further step, and gives no range.", "log10_of_the_precursor's_uptake_on_oxidised Ru_over_that_on_SiO₂": {"r²SCAN+rVV10": ["2.9 to 7.8", 6.3, 4.7], "rev-vdW-DF2": ["2.1 to 6.4", 5.0, 3.6], "optB88-vdW": ["1.1 to 5.8", 5.0, 3.6], "spread": [2.0, 1.3, 1.1]}, "at_250_C": "By r²SCAN+rVV10, on oxidised Ru the precursor is taken up by reacting (O–H* + RuCp₂ → O–Ru(C₅H₅)* + CpH), at about 10^-4 s⁻¹. On SiO₂ the precursor is taken up by reacting (O–H* + RuCp₂ → O–Ru(C₅H₅)* + CpH), at under 10^-10 s⁻¹. Its calculated uptake is at least tenfold faster on oxidised Ru by all 3 methods. It's under 10^-4 s⁻¹ on both by r²SCAN+rVV10 and rev-vdW-DF2."}, "run_times": {"about": "Measured hours of all the calculations that this pair draws on, most of which other records share. A card is a GPU.", "programs": ["dft", "dft", "PET-MAD-S 1.6.0", "PET-OMat-S 1.0.0", "dft-python", "dft-python", "simple-dftd3 1.7"], "r²SCAN+rVV10": {"core_hours": 4311.73, "card_hours": 0.78}, "rev-vdW-DF2": {"core_hours": 189.18}, "optB88-vdW": {"core_hours": 246.57}, "HSE06-D3(BJ)": {"core_hours": 29.04, "card_hours": 0.06}, "ωB97M-V": {"core_hours": 95.82, "card_hours": 0.15}, "searches, and other runs": {"core_hours": 1450.1, "card_hours": 0.13}}}